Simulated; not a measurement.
{"formula": "Zn3SnSb3", "space_group": "R-3", "property": "Bader charges", "method": {"name": "r²SCAN+rVV10, with Bader's analysis of the density", "program": "our DFT code", "known_error": "In our tests on over 100 crystals, our DFT code's and VASP's mean charges of an element differed by 0.01 e in the median, and by about 0.3 e at most, in perchlorates, where our DFT code's match a calculation with all the electrons."}, "notes": ["A Bader charge is not an oxidation state: in a salt it's usually smaller, and in an alloy it also counts how the atoms share the space.", "Our own script averages the atoms' charges, and gives any maximum of the density on a bond between two like atoms of a non-metal or metalloid to those atoms.", "Electrons between the atoms, as in an electride, count as an atom's unless the density has a maximum there.", "The values leave out spin–orbit coupling."], "structure": {"cell": {"a": 7.431, "c": 22.341}, "sites": [["Zn", "18f", 0.0058, 0.3243, 0.4632], ["Sn", "6c", 0, 0, 0.3367], ["Sb", "18f", 0.004, 0.3441, 0.5855]], "relaxed_in": "r²SCAN+rVV10", "starting_structure": "a calculated one from the Alexandria database"}, "values": {"mean_charges_e": {"Zn": 0.29, "Sn": 0.54, "Sb": -0.47}, "mean_basin_volumes_Å3": {"Zn": 17.2, "Sn": 24.8, "Sb": 33.8}}, "ground_state": {"method": "r²SCAN+rVV10", "program": "our DFT code", "energy_above_hull_meV_per_atom": 98, "magnetic_order": "none"}, "run_times": {"this_property": ["Our DFT code, r²SCAN+rVV10 single point with Bader charges (14 atoms, 320 k-points): 24 s on 16 vCPUs (AMD EPYC)."]}}